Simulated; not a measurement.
{"title": "Cr dissolved in Re", "series": ["Cr in elemental metals, on the host's site", "Guests in Re, on the host's site"], "method": "Plane-wave PAW DFT in our DFT code, in a neutral periodic cell of the ideal crystal, of fixed size, at 0 K, with no zero-point energy or spin–orbit coupling. The learned potential PET-OMat-S 1.0 proposed starting structures, and gives none of the values. r²SCAN relaxed them with quicker settings: a 2×2×2 k-mesh, a smearing of 0.2 eV, coarser grids, larger cores for a host's late metals, and plane waves that fade out around 390 eV. r²SCAN's energies are single points at those structures, on a 6×6×5 mesh (interpolated from a coarser one) with that cutoff at 510 eV and a search for lower electronic and magnetic states, and are extrapolated from a smearing of 0.1 eV to none. PBEsol, RPBE and optB86b-vdW gave single points on the coarse mesh, with spin only where r²SCAN has moments and with those structures stretched to each one's own lattice, and take r²SCAN's correction for the mesh.", "definitions": "A solution energy is that of putting one guest atom in the crystal, and is positive where that costs energy. The guest comes from body-centred cubic Cr, begun antiferromagnetic, whose atoms' moments, in μB, are 2.5 in r²SCAN, 0.0 in PBEsol, 1.4 in RPBE and 0.8 in optB86b-vdW. A removed host atom joins the host. A relaxation volume is by how much the defect would swell the crystal at a fixed shape (which the bulk modulus also assumes), from the cell's pressure. The strain energy is roughly what that swelling would take off the solution energy, and hasn't been taken off. A route's highest saddle includes the making of any vacancy, and so is its activation energy in equilibrium, along its easiest direction. Routes and sites that aren't listed aren't compared, and may be lower.", "known_errors": "These solution energies haven't been checked against measurements. In metals, solutes' activation energies by vacancies were on average 6% off the measured ones, and their differences 74%. That misses our mark for the differences. In tests, a final mesh 1.6 times as dense moved 9 solution energies by 0.03 eV on average (0.9% of their size, and 0.06 eV at most). Cells of twice the size moved 15 solution energies by 0.05 eV on average (1.4% of their size, and 0.19 eV at most). VASP in our DFT code's place moved 9 solution energies by 0.01 eV on average (0.3% of their size, and 0.03 eV at most).", "host": {"name": "Re", "structure": "hexagonal close-packed", "space_group": "P6_3/mmc (194)", "r²SCAN lattice constants, Å": [2.759, 2.759, 4.46], "r²SCAN bulk modulus, GPa": 387, "supercell": "96 sites, at least 11.04 Å from their images"}, "sites": {"on the Re site": {"solution energy, eV": {"r²SCAN": 0.82, "PBEsol": 0.65, "RPBE": 0.62, "optB86b-vdW": 0.63}, "agreement": "r²SCAN, PBEsol, RPBE and optB86b-vdW put it from 0.62 to 0.82 eV, a spread of 24% of r²SCAN's value.", "in r²SCAN": {"guest's nearest atoms' distances, Å": {"Re": [2.73, 2.73, 2.74, 2.74, 2.74, 2.74, 2.74, 2.74, 2.74, 2.74, 2.75, 2.75]}, "guest's Bader charge, e": 0.75, "guest's Bader volume, Å³": 9.9, "guest's moment, μB": 2.17, "relaxation volume, Å³": -1.5, "guest's moment in the other methods, μB": {"PBEsol": 0.0, "RPBE": 0.73, "optB86b-vdW": 0.0}, "those distances in the perfect crystal, Å": {"Re": [2.74, 2.74, 2.74, 2.74, 2.74, 2.74, 2.76, 2.76, 2.76, 2.76, 2.76, 2.76]}, "guest's distance from the site, Å": 0.01, "largest move of a host atom, Å": 0.05, "strain energy of the fixed cell, eV": 0.0, "atoms around the guest (x y z from it, Å)": "Re 1.36 -0.79 2.23; Re 1.36 -0.79 -2.23; Re -0.01 1.59 -2.23; Re -1.38 -0.79 2.23; Re -0.01 1.59 2.23; Re -1.38 -0.79 -2.23; Re 2.74 0.00 0.00; Re 1.37 -2.37 0.00; Re 1.36 2.39 0.00; Re -1.39 -2.37 0.00; Re -1.37 2.39 0.00; Re -2.75 0.00 0.00"}}}, "compared": {"each route's highest saddle over the guest on its lowest site, eV": {"by vacancies": {"r²SCAN": 4.72, "PBEsol": 4.92, "RPBE": 4.44, "optB86b-vdW": 4.72}}}, "run_times": ["r²SCAN relaxation of the perfect supercell, in our DFT code (96 atoms): 49 s on 16 vCPUs (AMD EPYC).", "r²SCAN single points at the full cutoff, on the fine mesh with a search for lower electronic states, and on the coarse mesh, in our DFT code (96 atoms): 937 s on 16 vCPUs (AMD EPYC).", "single points in PBEsol, RPBE, optB86b-vdW, in our DFT code (96 atoms): 267 s on 8 vCPUs (AMD EPYC).", "relaxations of a reference crystal or molecule in each functional, in our DFT code, 4 runs (2 atoms): 7 to 24 s each on 8 vCPUs (AMD EPYC).", "a search for single sites' forms with the learned potential PET-OMat-S 1.0, which only proposes structures (96 atoms): 36 s on 4 vCPUs (Intel Xeon).", "r²SCAN relaxations of one site, in our DFT code (96 atoms): 319 s on 8 vCPUs (Intel Xeon 6975P-C).", "r²SCAN single points at the full cutoff, on the fine mesh with a search for lower electronic states, and on the coarse mesh, in our DFT code (96 atoms): 28 s on one H100.", "single points in PBEsol, RPBE, optB86b-vdW, in our DFT code (96 atoms): 32 s on one H100."]}